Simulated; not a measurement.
{"formula": "SrV6O11", "space_group": "P6_3/mmc", "property": "surface energy and work function", "of": {"face": "(1 0 -1 0)", "terminations": ["2 O (out of SrVO4), with 4 V at 0.78 Å, SrVO4 at 1.60 Å and O at 1.78 Å beneath it as cut", "SrVO2 (out of SrVO4), with O at 0.16 Å beneath it as cut"]}, "method": {"name": "r²SCAN on a slab", "program": "dft", "known_error": "In our r²SCAN tests on four faces of Fe and Ni, work functions were 0.25 to 1.0 eV too low, and Fe's mean surface energy matched measurement; other magnets' are untested."}, "notes": ["Those differ slightly, which adds to the error of any difference between the runs, and can by itself fail a check.", "The slab was started in the crystal's magnetic order, and no other was tried at the face.", "The surface stress is rough: in our test on one face of a metal, it went from 0.8 to 1.9 N/m with the mesh and the thickness.", "The moments are sizes, for each element's outermost atoms, however deep those lie. Each is within a sphere whose radius is about 0.4 of its atom's shortest bond, so a change in that bond at the face changes the value by that alone.", "The cut shares one plane's atoms unevenly between the two sides, and a face that ends in a whole plane can have very different values.", "The cut breaks 15.9 V–O (1.83 to 2.02 Å) and 7.9 Sr–O (2.73 to 2.90 Å) bonds per nm², for the two new faces together.", "The slab's two sides differ, so its energy and stress are their means, and any pair of numbers is in the order of the terminations.", "The slab's atoms weren't shaken in DFT, so any distortion that orders the orbitals at the face may have been missed. In our tests with a U on six faces whose ions have a choice of orbitals, shaking lowered two surface energies, by 12 and 23%.", "The slab is bare and stoichiometric. A learned potential (PET-OMat) chose its cut and starting positions, from which r²SCAN relaxed it, with its middle held. A reconstruction may have been missed, and no other thickness was tried.", "The remaining notes are on the crystal's structure and ground state.", "Without a U, r²SCAN can turn an insulating oxide or halide with moments into a metal.", "r²SCAN can give a metal moments that are too large, or that the real one lacks, and can choose the wrong order."], "caution": "Some of these results are doubtful; see the notes after them.", "structure": {"cell": {"a": 5.785, "c": 13.054}, "sites": [["Sr", "2c", "1/3", "2/3", 0.25], ["V", "2d", "1/3", "2/3", 0.75], ["V", "4e", 0, 0, 0.1474], ["V", "6g", 0.5, 0, 0], ["O", "4f", "1/3", "2/3", 0.5864], ["O", "6h", 0.8495, 0.699, 0.25], ["O", "12k", 0.1721, 0.3442, 0.0811]], "relaxed_in": "r²SCAN", "starting_structure": "a calculated one from the Materials Project", "slab": {"atoms": 108, "thickness_A": 15.0, "surface_cell": {"a": 5.78, "b": 13.05, "gamma": 90.0}}}, "values": {"mean_surface_energy_J_per_m2": 1.57, "work_function_eV": [4.14, 3.54], "mean_tensile_surface_stress_averaged_over_directions_N_per_m": 2.0, "outer_atoms_move_out_from_slab_middle_A": [{"O": 0.06}, {"Sr": -0.32, "V": -0.13, "O": -0.17}], "moment_within_spheres_of_topmost_atoms_μB": [{"V": 1.29}, {"V": 1.35}], "their_moment_within_spheres_in_the_crystal_μB": [{"V": 1.27}, {"V": 1.32}]}, "ground_state": {"method": "r²SCAN", "program": "dft", "energy_above_hull_meV_per_atom": 0, "magnetic_order": "ferromagnetic"}, "notes_on_the_results": {"notes": ["Relaxing moves O atoms by up to 1.8 Å, so the values are of a face that has rearranged, and may no longer end as it was cut.", "In r²SCAN+U (U = 1 eV on V) the crystal is a metal. Here it's relaxed and cut without the U, which our slabs keep only for closed shells, or for magnets with a clear gap. The slab's d or f electrons may still have settled in other orbitals than the crystal's, which isn't checked directly.", "Another cut of this face gives 1.59 J/m², as the mean of its two sides.", "The remaining notes are on the crystal's structure and ground state.", "Learned potentials relaxed some other structures of this formula and put them higher, and DFT didn't calculate them, so one may still be lower.", "The V ions lie on a symmetry axis and, by a rough count from the net moment, may have their d level partly filled, and no run started from a Jahn–Teller distortion that alternates from ion to ion. So r²SCAN could have missed a gap that needs such a distortion, or an order of the orbitals or charges."]}, "run_times": {"this_property": ["The learned potential PET-OMat, first guess at the structure, which DFT may not use (36 atoms): 9 s on 4 vCPUs (Intel Xeon).", "The learned potential PET-OMat, screening and relaxations of candidate slabs, 6 runs: from 8 s (at most 96 atoms) to 7.3 min (at most 163 atoms, 7 faces) on 16 vCPUs (Intel Xeon), summing to 15 min.", "r²SCAN relaxation in a fixed cell, 3 runs (spin-polarised, cell with vacuum): from 86 s (36 atoms, 49 k-points, 8 steps) to 8.2 min (108 atoms, 21 k-points, 8 steps) on 16 vCPUs (AMD EPYC), summing to 17 min.", "r²SCAN single point, 6 runs (spin-polarised): from 36 s (36 atoms, 500 k-points) to 8.6 min (108 atoms, 50 k-points, cell with vacuum) on 16 vCPUs (AMD EPYC), summing to 26 min.", "r²SCAN single point, 2 runs (108 atoms, 40 k-points, spin-polarised, cell with vacuum): 7.5 to 11 min each on 32 vCPUs (AMD EPYC).", "r²SCAN relaxation in a fixed cell, unfinished (108 atoms, 21 k-points, spin-polarised, cell with vacuum): 10 h on 16 vCPUs (AMD EPYC).", "r²SCAN relaxation in a fixed cell, 2 runs (108 atoms, 21 k-points, spin-polarised, cell with vacuum): 7.3 h (13 steps) and 9.2 h (18 steps) on 16 vCPUs (AMD EPYC).", "Together these used 450 vCPU-hours.", "These runs were for 6 cuts of its faces together."]}}